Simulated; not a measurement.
{"formula": "TaW2Fe9", "space_group": "R-3m", "property": "orbital make-up of the electronic states", "method": {"name": "r²SCAN, with Löwdin's projections of the states", "program": "our DFT code", "known_error": "In our tests on 61 crystals, our DFT code and VASP agreed within 0.05 eV on a centre and 1 point on a share nine times in ten, but another choice of orbitals often changes a share by 10 to 60% of itself, and typically moves a centre by 0.1 eV, or by 0.3 for an early metal's d and 0.7 for a metal's p."}, "notes": ["Our DFT code projects the states on free atoms' orbitals, made orthogonal by Löwdin's method, and our own script averages over energy, so counts and shares are approximate.", "A shell's centre is the mean energy of the middle 80% of its filled states, over all its element's atoms, and its marks are the means around their 10% and 90% points. Its count includes its share of the bonds, so a formally empty shell has one too.", "Energies are from the Fermi level, and states are counted down to −12 eV, or −17 for Ta 5d and W 5d. A shell may have gaps between its marks, so its centre is a mean and needn't be a level. Weight in a distant band can pull a mark far out, and the centre too.", "Densities of states are of both spins, and are converged to about 5%, except beside narrow peaks and in dips. Those at the Fermi level are averaged over about 0.1 eV, so beside a steep edge they take in its tail.", "The rest of the states lies in shells that aren't named, such as most elements' outer s, or in no orbital, as between the atoms. Most metals' empty p shells aren't projected on, so their neighbours' counts and shares take in part of that weight.", "These states are calculated without spin–orbit coupling, which would split Ta 5d and W 5d.", "The remaining notes are on the crystal's structure and ground state.", "r²SCAN puts the magnetic metals Cr, Fe and Co too low in energy beside many of their compounds, so one that has been made can seem unstable, most of all where that element is among its competing phases.", "r²SCAN can give a metal moments that are too large, or that the real one lacks, and can choose the wrong order."], "values": {"filled_shells": {"Ta 5d": {"electrons_per_atom": 4.0, "centre_eV": -2.73, "lower_mark_eV": -5.0, "upper_mark_eV": -0.8}, "W 5d": {"electrons_per_atom": 5.1, "centre_eV": -2.71, "lower_mark_eV": -5.1, "upper_mark_eV": -0.6}, "Fe 3d": {"electrons_per_atom": 6.8, "centre_eV": -2.74, "lower_mark_eV": -4.8, "upper_mark_eV": -0.9}}, "states_at_the_fermi_level_per_eV_per_atom": 0.83, "mean_states_per_eV_per_atom_in_ranges_from_the_fermi_level": {"−1.5 to 0 eV": 1.0, "−0.3 to 0 eV": 0.65, "0 to 0.3 eV": 0.9, "0 to 1.5 eV": 0.86}, "shares_at_the_fermi_level_percent": {"Fe 3d": 60, "W 5d": 19, "Ta 5d": 11, "the rest": 10}, "states_at_the_fermi_level_per_eV_per_atom_of_its_element": {"Ta 5d": 1.09, "W 5d": 0.93, "Fe 3d": 0.67}}, "structure": {"cell": {"a": 4.763, "c": 23.577}, "sites": [["Ta", "3a", 0, 0, 0], ["W", "6c", 0, 0, 0.1472], ["Fe", "3b", 0, 0, 0.5], ["Fe", "6c", 0, 0, 0.3329], ["Fe", "18h", 0.1653, 0.8347, 0.2483]], "relaxed_in": "r²SCAN", "starting_structure": "a calculated one from the Alexandria database"}, "ground_state": {"method": "r²SCAN", "program": "our DFT code", "energy_above_hull_meV_per_atom": 198, "magnetic_order": "ferrimagnetic"}, "notes_on_the_results": {"notes": ["Within 1.5 eV of the Fermi level the density of states, per eV and atom and averaged over about 0.1 eV, is highest (1.47) at the lower end of that range. Within 1.5 eV of the Fermi level it is lowest (0.55) at −0.40 eV."]}, "run_times": {"this_property": ["Our DFT code, r²SCAN single point with density of states (12 atoms, 9×9×9 k-mesh, 16×16×16 k-mesh for the density of states, spin-polarised): 2.6 min on 16 vCPUs (Intel Xeon)."]}}